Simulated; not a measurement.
{"formula": "NbIrCuAl", "space_group": "F-43m", "property": "band gap under pressure", "method": {"name": "r²SCAN, from cells of slightly less and more volume with the shape and atoms relaxed, at 0 K", "program": "dft", "known_error": "In our tests of r²SCAN on nine mostly stiff crystals without moments, the gap's dE/d ln V was on average 1.0 eV from the measured one and its dE/dP 7 meV per GPa, though a soft crystal's error per GPa can be many times that."}, "notes": ["The slopes leave out spin–orbit coupling, which can change them.", "The remaining notes are on the crystal's structure and ground state.", "In an intermetallic compound, boride, carbide or silicide of a transition metal, the gap in r²SCAN can be too wide as well as too narrow."], "caution": "Some of these results are doubtful; see the notes after them.", "structure": {"cell": {"a": 6.161}, "sites": [["Nb", "4a", 0, 0, 0], ["Ir", "4c", 0.25, 0.25, 0.25], ["Cu", "4d", 0.75, 0.75, 0.75], ["Al", "4b", 0.5, 0.5, 0.5]], "relaxed_in": "r²SCAN", "starting_structure": "a calculated one from the Open Quantum Materials Database"}, "values": {"gap_slope_with_pressure_meV_per_GPa": -8.5, "gap_slope_with_log_volume_eV": 1.82, "least_direct_gap_slope_with_log_volume_eV": null, "hydrostatic_bulk_modulus_GPa": 213}, "ground_state": {"method": "r²SCAN", "program": "dft", "energy_above_hull_meV_per_atom": 38, "band_gap_eV": 0.09, "band_gap_with_spin_orbit_eV": 0.07, "magnetic_order": "none"}, "notes_on_the_results": {"notes": ["With 1% less and more volume (steps of 0.01 in ln V), and the shape and atoms relaxed, the pressure changes by +2.18 and −2.08 GPa, which is a bulk modulus of 213 GPa.", "The r²SCAN gap changes by −18 meV when squeezed and by +18 meV when stretched, so dE/d ln V is 1.82 eV and dE/dP is −8.5 meV per GPa.", "The least direct gap changes by −1 meV when squeezed and by −10 meV when stretched. Those make no single slope. The squeezed side alone gives a dE/d ln V of 0.15 eV and the stretched side −0.99, and neither counts as a result."]}, "run_times": {"this_property": ["r²SCAN relaxation in a fixed cell, 3 runs (4 atoms, 9×9×9 k-mesh, 1 step): 6 s each on 4 vCPUs (Intel Xeon), summing to 18 s.", "r²SCAN single point with band energies, 3 runs (4 atoms, 7×7×7 k-mesh, bands at 75 k-points): 6 to 9 s each on 4 vCPUs (Intel Xeon), summing to 22 s.", "Together these used 2.7 vCPU-minutes."]}}